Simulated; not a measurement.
{"formula": "ScTiN2", "space_group": "R-3m", "property": "Bader charges", "method": {"name": "r²SCAN, with Bader's analysis of the density", "program": "our DFT code", "known_error": "In our tests on over 100 crystals, our DFT code's and VASP's mean charges of an element differed by 0.01 e in the median, and by about 0.3 e at most, in perchlorates, where our DFT code's match a calculation with all the electrons."}, "notes": ["A Bader charge is not an oxidation state: in a salt it's usually smaller, and in an alloy it also counts how the atoms share the space.", "Our own script averages the atoms' charges, and gives any maximum of the density on a bond between two like atoms of a non-metal or metalloid to those atoms.", "Electrons between the atoms, as in an electride, count as an atom's unless the density has a maximum there."], "structure": {"cell": {"a": 3.068, "c": 15.154}, "sites": [["Sc", "3a", 0, 0, 0], ["Ti", "3b", 0, 0, 0.5], ["N", "6c", 0, 0, 0.2454]], "relaxed_in": "r²SCAN", "starting_structure": "a calculated one, made by putting other elements into a structure from the Materials Project or the Crystallography Open Database and relaxing it with the learned potential PET-OMat"}, "values": {"mean_charges_e": {"Sc": 1.79, "Ti": 1.91, "N": -1.85}, "mean_basin_volumes_Å3": {"Sc": 8.5, "Ti": 7.8, "N": 12.4}}, "ground_state": {"method": "r²SCAN", "program": "our DFT code", "energy_above_hull_meV_per_atom": 0, "magnetic_order": "none"}, "run_times": {"this_property": ["Our DFT code, r²SCAN single point with Bader charges (4 atoms, 5,324 k-points): 10 s on 4 vCPUs (AMD EPYC)."]}}